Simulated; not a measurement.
{"step": "CF2O* → CFO* + F*", "face": "W(110)", "about": "Part of a network of reactions for the thermal atomic layer deposition of W on itself. The slab was cut from the crystal at rev-vdW-DF2's lattice (a = 3.172 Å), and is 6.7 Å thick, with its lowest 50% of atoms held. In rev-vdW-DF2's tests of this slab with Cl, CO and an adatom, a finer k-mesh than the energies' moved an energy of adsorption by up to 0.04 eV (2.1%), a wider cell (where the site was the same) by 0.010 eV (0.5%), and more held layers by 0.02 eV (0.8%), where the percentages are of those energies' mean size.", "method": "Plane-wave PAW DFT in our DFT code. rev-vdW-DF2 made the structures and vibrations, from starts that learned potentials proposed, and r²SCAN+rVV10, optB88-vdW and RPBE are single points on those structures. optB88-vdW is close kin to rev-vdW-DF2, so their agreement shows little, and RPBE has no dispersion, so it binds large fragments too weakly. A star marks what is adsorbed. Each fragment is alone in its cell on a clean face, where a film that grows is crowded and rough. Energies are electronic, with no zero-point energy unless they say so. The slab is W64, with its lowest 32 atoms held, in a cell of 1.14 nm² by 22.5 Å, with a dipole correction. Its k-mesh is 3×3 for structures and 3×3 for energies, which are extrapolated from a Gaussian smearing of 0.2 eV. Each energy had a search for lower electronic states. rev-vdW-DF2's also tested for a magnet, and the other methods have spin only where it found one. Wavenumbers are with the slab held still, so by the reduced mass the stretch of a bond to one of its atoms is too low, by up to about half where that atom is much the lighter. Reactants and products are each at their lowest found, and apart, from runs that aren't among those timed here. Free molecules and solids were relaxed in rev-vdW-DF2 too, in cells and meshes of their own, and each method has one cutoff for them and the slab. Atoms count as bonded within 1.22 times the sum of their covalent radii plus 0.1 Å, and hollows of different stacking aren't told apart.", "search": "The learned potential PET-MAD began 18 scans and 40 guesses with the bonds half made, and refined the lowest, which it also tried at 24 other places. Another learned potential climbed from 32 copies of the lowest tops. DFT tried 1 of the lowest paths, and a lower one may exist. Moves between sites and conformers are taken to be faster than the step. One calculator jumped between all these structures, which is the likely cause of any warning on its trajectory's energy.", "known_errors": ["Against 15 barriers of small molecules on Ru, Rh, Ir and NiAl, derived from measurements (three are those of functionals that match molecular beams, one of them RPBE), the mean absolute error was 0.41 eV (46% of the mean size) in rev-vdW-DF2, 0.50 (55%) in r²SCAN+rVV10, 0.35 (39%) in optB88-vdW and 0.16 (18%) in RPBE. On average rev-vdW-DF2 put the 7 from the gas 0.56 eV (77%) too low, the 5 splittings on the surface 0.29 eV (31%) too low and the 3 recombinations 0.28 eV (22%) too high. In rev-vdW-DF2, 29 differences between them of over 0.2 eV (0.87 on average) were 58% off, and 86% had the right sign. So rev-vdW-DF2 missed our pass mark (0.2 eV and 25%, with differences under 50% off and 85% right in sign). RPBE met it. Trends between faces are barely tested. No measured case had a halogen, a precursor or a large ligand, or was on Mo or a silicide.", "A random 162 steps were searched again on PET-MAD alone, about three times as hard and from another seed. In rev-vdW-DF2 its top was over 0.1 eV lower (about 14% of a typical barrier) in 24, and that much higher in 11. Only 10 of the lower ones were converged saddles that lead to the products, and those were at most 0.5 eV lower.", "As a test of the program alone, VASP made r²SCAN+rVV10 single points on the same structures for 1099 steps of smaller fragments without spin. Its barriers differed from our DFT code's by a mean 0.004 eV (0.6% of their mean size), and by at most 0.03."], "outcome": "The top is a saddle that was converged on DFT's forces, with a negative curvature along its mode. DFT relaxations from its two sides gave the structures before and after it. Those could stop at 0.05 eV/Å, so either may be a shelf and no true minimum. The saddle's mode hardly changes the reacting C–F distance, so it's mainly another motion, such as a turn, a slide or an approach to the slab.", "top_above_the_reactants_eV": {"rev-vdW-DF2": 0.19, "r²SCAN+rVV10": 0.26, "optB88-vdW": 0.19, "RPBE": 0.1, "range": "0.16 eV, 86% of their mean size (0.07 eV without RPBE)"}, "top_above_the_free_molecule_eV": {"rev-vdW-DF2": -1.12, "r²SCAN+rVV10": -1.36, "optB88-vdW": -1.16, "RPBE": -0.3, "range": "1.06 eV, 108% of their mean size (0.24 eV without RPBE)", "signs": "agree"}, "reaction_energy_eV": {"rev-vdW-DF2": -1.92, "r²SCAN+rVV10": -1.98, "optB88-vdW": -1.92, "RPBE": -1.86, "range": "0.12 eV, 6% of their mean size (0.06 eV without RPBE)", "signs": "agree"}, "rates": {"about": "By transition-state theory, at kT/h over the highest in free energy of the top and the two sides, with no tunnelling, diffusion or count of equivalent paths. Where two fragments meet, a constant is per site, and is to be multiplied by both coverages. The adsorbate's atoms vibrate harmonically on a rigid slab, with imaginary modes and those under 50 cm⁻¹ raised to that, which understates the entropy of what is loosely bound.", "°C": [200, 300, 400], "forward": {"rev-vdW-DF2_zero_point_change_to_the_top_eV": 0.02, "rev-vdW-DF2_prefactor_over_the_top_at_300_°C_per_s": "1.7e+12", "log10_rate_constant_per_s": {"rev-vdW-DF2": [9.9, 10.3, 10.6], "r²SCAN+rVV10": [9.3, 9.8, 10.1], "optB88-vdW": [10.0, 10.4, 10.6], "RPBE": [11.0, 11.2, 11.3], "range": [1.7, 1.4, 1.2], "range_without_RPBE": [0.7, 0.6, 0.5]}}, "backward": {"rev-vdW-DF2_zero_point_change_to_the_top_eV": 0.04, "rev-vdW-DF2_prefactor_over_the_top_at_300_°C_per_s": "1.7e+12", "log10_rate_constant_per_s": {"rev-vdW-DF2": [-10.7, -6.7, -3.9], "r²SCAN+rVV10": [-12.0, -7.8, -4.9], "optB88-vdW": [-10.7, -6.7, -3.9], "RPBE": [-9.0, -5.3, -2.7], "range": [3.0, 2.5, 2.2], "range_without_RPBE": [1.3, 1.1, 1.0]}}, "from_the_gas": {"about": "Of an ideal gas that is trapped at every collision, and then either leaves or takes this step, on 15 sites a nm².", "collisions_per_site_and_s_at_10_Pa": [9900.0, 9000.0, 8300.0], "log10_chance_per_collision": {"rev-vdW-DF2": [0.0, 0.0, 0.0], "r²SCAN+rVV10": [0.0, 0.0, 0.0], "optB88-vdW": [0.0, 0.0, 0.0], "RPBE": [-1.8, -2.2, -2.5], "range": [1.8, 2.2, 2.5], "range_without_RPBE": [0.0, 0.0, 0.0]}}}, "in_rev-vdW-DF2": {"apart": {"CF2O*": "O to 3 W; C to 1 W", "F*": "F to 2 W", "CFO*": "O to 2 W; C to 3 W"}, "along_the_path": {"before": {"eV_against_the_top_on_the_structures_mesh": -0.14, "parting_C2–F3_Å": 1.35, "bonded": "O to 3 W; C to 1 W"}, "top": {"eV_against_the_top_on_the_structures_mesh": 0.0, "parting_C2–F3_Å": 1.39, "bonded": "O to 2 W; C to 1 W"}, "after": {"eV_against_the_top_on_the_structures_mesh": -2.09, "parting_C2–F3_Å": 2.93, "bonded": "O to 2 W; C to 3 W; F to 2 W"}}, "at_the_top": {"bonds_to_the_slab_Å": {"O1–W(s)": [2.16, 2.21], "C2–W(s)": [2.17]}, "own_bonds_Å": {"O1–C2": 1.41, "C2–F3": 1.39, "C2–F4": 1.35}, "bader_charge_e": -1.04, "bader_charges_e": {"O1": -1.07, "C2": 1.31, "F3": -0.65, "F4": -0.64}, "work_function_eV": {"clean": 5.02, "with_it": 5.26}, "d_band_centre_of_the_bonded_atoms_when_clean_eV": 0.0, "largest_move_of_a_slab_atom_Å": 0.09, "wavenumbers_cm-1": "49i 75 130 193 234 332 482 513 686 786 943 1074", "structure_Å": "O1 0.00 0.00 1.65; C2 -1.16 0.61 2.16; F3 -2.01 -0.35 2.67; F4 -0.84 1.41 3.20; W(s) -0.01 -1.45 0.05; W(s) -1.00 1.19 0.07"}}, "notes": ["No barrier was sought between the gas and its adsorbed state."], "run_times": ["a search for a fragment's poses with the learned potential PET-MAD (68 atoms): 442 s on 16 vCPUs (AMD EPYC).", "a search for a step's saddles with the learned potential PET-MAD (68 atoms): 664 s on 16 vCPUs (Intel Xeon).", "rev-vdW-DF2 search for a saddle and its ends in our DFT code, with the learned potential PET-MAD choosing the steps, 2 runs (68 atoms): 203 to 1,864 s each on 16 vCPUs (Intel Xeon).", "rev-vdW-DF2 relaxation of a slab in our DFT code (64 atoms): 78 s on 16 vCPUs (Intel Xeon).", "rev-vdW-DF2 single point on a slab in our DFT code, with a search for lower electronic states, 3 runs (64 to 68 atoms): 35 to 773 s each on 16 vCPUs (AMD EPYC, Intel Xeon).", "r²SCAN+rVV10 single point on a slab in our DFT code, with a search for lower electronic states, 2 runs (64 to 68 atoms): 196 to 479 s each on 16 vCPUs (Intel Xeon).", "optB88-vdW single point on a slab in our DFT code, with a search for lower electronic states, 2 runs (64 to 68 atoms): 53 to 75 s each on 16 vCPUs (AMD EPYC, Intel Xeon).", "RPBE single point on a slab in our DFT code, with a search for lower electronic states, 2 runs (64 to 68 atoms): 36 to 46 s each on 16 vCPUs (AMD EPYC).", "searches for saddles and their ends with a learned potential, and not DFT (68 atoms): 25 s on one shared H100.", "rev-vdW-DF2 force constants of an adsorbate by finite differences in our DFT code (68 atoms): 817 s on 16 vCPUs (Intel Xeon)."]}